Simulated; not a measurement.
{"subject": "Segregation of Si to the coincidence interface of Ru(0001) with O-terminated α-quartz SiO2(0001)", "series": ["Guests at the coincidence interface of Ru(0001) with O-terminated α-quartz SiO2(0001), in which the guest changes", "Si at the interfaces of Ru (hcp), in which the other material or the faces that meet changes"], "method": "Plane-wave PAW r²SCAN, at a cutoff of 540 eV, with no spin–orbit coupling, zero-point energy or entropy. The periodic cell has 159 sites and one guest for every 0.82 nm² of the interface, 9.8 Å from its images. Its size is fixed, and its second interface, whose atoms are held, is 14.3 Å away across the Ru. The learned potential PET-MAD proposed forms at the interface from 100 starts. r²SCAN relaxed 10 of those forms, mostly the likeliest to be lowest. The perfect crystal, in a cell of 96 sites, was searched likewise. The starts had the guest both on sites and in holes, and an atom that it replaces goes to the perfect crystal. Some of the forms at the interface came instead from our search for this guest's hops. A guest beside a vacancy wasn't tried, and a large one may lie lower there. Nor was it tried on the sites of the SiO2 or inside that, where it may lie lower. Relaxations ran to 0.015 eV/Å, looser than the program's default, on 6 k-points with a Gaussian smearing of 0.25 eV. Each energy is a single point on 31 k-points, at a smearing of 0.15 eV, with a search for lower electronic states, extrapolated to no smearing. In those the program solves a few k-points and interpolates to the rest, which isn't its default, and the search's trials take a coarser mesh. The other cells' meshes are about as dense. The other methods are such single points on r²SCAN's lowest structures, scaled to their own volume of Ru: PBEsol (510 eV, lengths × 0.9954) and RPBE (510 eV, lengths × 1.0116). Neighbours are an element's atoms up to 1.25 times as far as its nearest. A segregation energy is a form's energy less that of the guest's lowest form in the perfect crystal, so a negative one means that the interface binds it. Whether the guest would dissolve or precipitate isn't tested.", "known_errors": "In our tests on 6 cases at interfaces, twice the area moved the lowest segregation energy by 0.04 eV on average (8% of the mean size, and at most 0.11 eV), and the change in the work of separation by 0.07 eV on average (8% of the mean size, and at most 0.18 eV). Harder searches on other potentials found a form over 0.05 eV lower, in the bulk or at the interface, in none of 20 random cases, and on the faces in 4 of 20. None of those tests had a compound wire or SiO2. ", "lab_check": "Too few measurements could be compared to pass or fail our segregation energies at interfaces. Against the only one, a loosely measured enthalpy at Al's interface with Al₂O₃, r²SCAN bound the guest too weakly, by 57% of the measured size.", "clean_interface": {"method": "r²SCAN", "surface_cells_of_wire_and_partner": [13, 4], "angle_between_their_shortest_lattice_vectors_deg": 13.9, "wire_strain_percent": 0, "partner_principal_strains_percent": [-0.9, -0.9], "wire_thickness_A": 14.3, "partner_thickness_A": 11.2, "wire_atoms_in_a_full_layer": 13, "wire_atoms_added_at_the_interface": 0, "wires_outer_layers": [{"atoms": 13, "spacing_from_the_partners_first_layer_A": 1.63}], "pairs_across_the_interface": {"Ru-O": {"shortest_A": 1.97, "within_2.54_A": {"pairs_per_nm2": 19.4, "mean_A": 2.16}}, "Ru-Si": {"shortest_A": 2.73, "within_3.08_A": {"pairs_per_nm2": 4.9, "mean_A": 2.97}}}, "work_of_parting_one_layer_within_the_wire_J_m2": 5.56, "bonds_that_the_partners_bare_face_formed_A": {"O-O": [1.61, 1.61, 1.61, 1.61]}, "found_by": "learned potentials' searches over translations and the number of the wire's atoms, with the lowest forms relaxed in r²SCAN. The orientation and termination were chosen, and the interface was kept sharp."}, "doubts": ["Some of these results are doubtful; see the notes after them."], "in_the_perfect_crystal": [{"form": "in place of Ru", "r²SCAN": {"site_without_the_guest": {"neighbours": "12 Ru at a mean 2.67 Å", "Voronoi_volume_A3": 13.5}, "guest_to_neighbours_A": {"Ru": [2.64, 2.64, 2.64, 2.64, 2.64, 2.64, 2.71, 2.71, 2.71, 2.71, 2.71, 2.71]}, "guest_Voronoi_volume_A3": 13.5, "largest_move_of_the_host_A": 0.02, "guest_Bader_charge_e": 0.35}}], "at_the_interface": [{"form": "interstitial, 1.1 Å from the plane, towards the SiO2", "such_places_per_nm2": 1.21, "note": "The boundary slid or rebuilt around the guest, so this energy belongs to the cell's coverage and not to a lone atom.", "r²SCAN": {"nearest_site_of_the_clean_cell_A": 1.76, "guest_to_neighbours_A": {"O": [1.63, 1.65, 1.68]}, "guest_Voronoi_volume_A3": 9.3, "largest_move_of_the_host_A": 1.43, "guest_Bader_charge_e": 2.58, "segregation_energy_eV": -2.86}}, {"form": "interstitial, 1.1 Å from the plane, towards the SiO2", "such_places_per_nm2": 1.21, "r²SCAN": {"nearest_site_of_the_clean_cell_A": 1.75, "guest_to_neighbours_A": {"O": [1.63, 1.65, 1.68]}, "guest_Voronoi_volume_A3": 9.3, "largest_move_of_the_host_A": 1.45, "guest_Bader_charge_e": 2.55, "segregation_energy_eV": -2.63}}, {"form": "interstitial, 1.2 Å from the plane, towards the SiO2", "such_places_per_nm2": 1.21, "r²SCAN": {"nearest_site_of_the_clean_cell_A": 1.37, "guest_to_neighbours_A": {"O": [1.63, 1.65, 1.66]}, "guest_Voronoi_volume_A3": 9.6, "largest_move_of_the_host_A": 1.42, "guest_Bader_charge_e": 2.67, "segregation_energy_eV": -2.63}}, {"form": "interstitial, 1.1 Å from the plane, towards the SiO2", "such_places_per_nm2": 1.21, "r²SCAN": {"nearest_site_of_the_clean_cell_A": 1.0, "guest_to_neighbours_A": {"O": [1.61, 1.67, 1.69]}, "guest_Voronoi_volume_A3": 9.3, "largest_move_of_the_host_A": 1.17, "guest_Bader_charge_e": 2.64, "segregation_energy_eV": -2.33}}, {"form": "interstitial, 1.2 Å from the plane, towards the SiO2", "such_places_per_nm2": 1.21, "r²SCAN": {"nearest_site_of_the_clean_cell_A": 1.77, "guest_to_neighbours_A": {"O": [1.65, 1.67, 1.79]}, "guest_Voronoi_volume_A3": 9.6, "largest_move_of_the_host_A": 1.29, "guest_Bader_charge_e": 2.34, "segregation_energy_eV": -2.02}}, {"form": "interstitial, 1.0 Å from the plane, towards the SiO2", "such_places_per_nm2": 1.21, "r²SCAN": {"nearest_site_of_the_clean_cell_A": 1.54, "guest_to_neighbours_A": {"O": [1.63, 1.68]}, "guest_Voronoi_volume_A3": 11.0, "largest_move_of_the_host_A": 1.4, "guest_Bader_charge_e": 2.11, "segregation_energy_eV": -1.83}}, {"form": "in place of Ru, 0.8 Å from the plane", "such_places_per_nm2": 1.21, "r²SCAN": {"site_without_the_guest": {"neighbours": "2 O at a mean 2.10 Å, 9 Ru at a mean 2.71 Å and 1 Si at a mean 2.73 Å", "Voronoi_volume_A3": 12.5}, "guest_to_neighbours_A": {"O": [1.71]}, "guest_Voronoi_volume_A3": 12.5, "largest_move_of_the_host_A": 0.83, "guest_Bader_charge_e": 1.11, "segregation_energy_eV": -1.18}}], "lowest_form": {"segregation_energy_eV": {"r²SCAN": -2.63, "PBEsol": -2.13, "RPBE": -2.05}, "agreement": "The methods agree on the sign. In r²SCAN, PBEsol and RPBE the interface binds the guest. They span 0.58 eV, or 22% of the largest."}, "cohesion": {"method": "The cell is parted between its two materials by 13 Å of vacuum, with a dipole correction, and relaxed. The change in the work of separation is the guest's energy on the faces less that in its lowest form at the interface (Rice and Wang's measure), so a positive one strengthens it and a negative one embrittles it. This is ideal brittle parting, with no plasticity, and it matters only as far as the guest gathers there. r²SCAN relaxed 2 of the potential's forms on the faces. The two materials stay joined at the cell's second interface.", "lab_check": "This sort missed its lab check, of the sign of a guest's effect on adhesion. With the guest in the lowest form that counted on either face, r²SCAN (in some cases r²SCAN+rVV10) had the right sign in 12 of 13 cases where it lowers a measured adhesion, and in 6 of 11 where it raises one (3 of 11 before we found values on oxides' faces unsound, and stopped counting them). With the guest kept on the wire's face those were 9 of 13 and 9 of 11. Most of the measurements are loose, and a bare face can be far more reactive than a real one.", "doubts": ["The bare oxygen-rich face is far more reactive than a real one, and the lowest way of pairing its oxygens wasn't searched for.", "Some of these results are doubtful; see the notes after them."], "with_the_guest_on_the_face_of_the_wire": {"form": "in place of Ru, in the outermost plane of the face of Ru", "r²SCAN": {"site_without_the_guest": {"neighbours": "9 Ru at a mean 2.66 Å"}, "guest_to_neighbours_A": {"Ru": [2.59, 2.59, 2.59, 2.7, 2.7, 2.7, 2.7, 2.71, 2.71]}, "largest_move_of_the_host_A": 0.05, "guest_Bader_charge_e": 0.15, "change_in_work_function_eV": -0.03, "segregation_energy_eV": -1.16}, "change_in_work_of_separation_eV_per_guest": {"r²SCAN": 1.47, "PBEsol": 0.94, "RPBE": 1.0}, "at_this_coverage": {"r²SCAN": {"J_m2": 0.29, "percent_of_the_clean_work": 6.6}}, "agreement": "The methods agree on the sign. In r²SCAN, PBEsol and RPBE it raises the work of this parting, which may not be the easiest. They span 0.53 eV, or 36% of the largest."}, "with_the_guest_on_the_face_of_the_other_material": "No value is given. That parting may be the easier one.", "notes_on_the_results": {"doubts": ["So its faces are metastable, and the value of a guest that disturbs them is unsure by up to about 3.3 eV."]}}, "structure": {"about": "The lowest form at the interface, relaxed in r²SCAN, in Å, from the guest outwards. The interface is normal to z.", "cell": [[9.465, 2.342, 0.0], [-6.761, 7.026, 0.0], [0.334, -0.033, 25.426]], "atoms": "Si 0.00 0.00 0.00; O 1.13 -0.03 1.17; O -0.51 1.57 0.03; O -1.44 -0.77 0.38; Ru 1.28 -0.71 -1.87; Ru -1.52 -0.72 -1.96; Ru -0.12 1.68 -2.02; Si 2.47 -0.97 1.18; Si -1.73 -2.29 1.01; O 2.71 -1.48 -0.35; Si -0.72 2.90 1.00; O -0.52 -2.47 2.04; O -1.44 2.22 2.27; Ru -0.18 -3.06 -1.93; Ru 2.63 1.68 -1.94; O 0.77 3.33 1.44; O 2.08 -2.14 2.22; O -1.68 -3.33 -0.23; Si 0.68 -2.08 3.05; Ru -2.80 1.66 -1.98; O 0.44 -0.66 3.77; Ru -0.10 0.07 -4.00; O 3.75 -0.15 1.71; O 1.52 1.72 3.47; O -1.51 3.96 0.12; O -3.13 -2.40 1.79; Si -2.95 1.84 2.70; O -3.85 1.75 1.36; Ru 3.92 -0.71 -1.98; Ru 2.62 -3.01 -1.98; Si 1.75 3.12 2.70; Ru -2.79 -3.04 -1.97; O -3.06 0.41 3.42; Ru 1.22 4.01 -1.99; Ru -4.17 -0.66 -1.95; Ru -1.47 3.98 -1.92; Si 0.86 0.70 4.53; Ru 1.24 -2.27 -3.99; Ru 2.60 0.11 -4.01; Ru -1.44 -2.27 -3.99; Ru 1.28 2.42 -3.98; Ru -2.81 0.09 -3.99; Ru -1.46 2.44 -4.01; O 0.63 -3.25 4.14; O -5.30 0.12 -0.29; O -0.49 1.30 5.18; Si -5.33 1.35 0.84; Si 5.03 -0.38 2.68; O -3.34 2.99 3.75; O 1.43 4.32 3.72; O 1.98 0.40 5.67; Si -3.94 -0.33 4.55; Ru 3.96 -2.26 -4.00; Ru -5.53 1.66 -1.88; O -1.89 -2.94 5.08; Si -0.69 -3.97 4.74; O 3.07 -1.88 5.10; Ru -4.17 2.41 -3.97; O 4.99 -1.89 3.26; Ru 1.26 -0.70 -6.11; O 4.93 0.65 3.91; Ru -1.45 -0.70 -6.13; Ru -0.09 1.64 -6.12; O -5.89 2.58 -0.05; O -2.93 -0.64 5.77; O -6.20 0.89 2.12; Ru 5.31 0.10 -3.99; Si 4.21 -2.77 4.39; Si -0.86 2.46 6.26; O -1.47 3.73 5.48; Ru -5.50 0.07 -4.02; Ru -0.09 -3.05 -6.12; Ru 2.61 1.64 -6.14; Si -2.04 -1.88 6.30; Ru -2.80 1.64 -6.13; Si 2.76 -0.87 6.32; O -0.56 -1.51 6.80; O -5.18 0.56 5.08; Ru 2.61 -3.05 -6.12; Ru 3.97 -0.70 -6.13; Ru -2.80 -3.04 -6.12; Ru 1.25 3.98 -6.13; Ru -4.14 -0.70 -6.14; Ru -1.45 3.99 -6.12; O 0.54 2.87 6.92; O 1.88 -1.53 7.48; O -1.88 1.97 7.40; Ru 6.64 -2.26 -4.00; O 4.19 -0.50 6.96; Ru -0.08 0.07 -8.25; Si 0.40 -1.78 8.08; Ru -6.85 2.43 -3.99; Ru -5.50 1.64 -6.12; O -2.78 -2.47 7.58; O -4.41 2.24 6.92; O 3.16 2.77 7.50; Ru 1.27 -2.27 -8.25; Si -5.66 1.39 6.39; Ru 2.62 0.07 -8.26; Ru -1.43 -2.27 -8.25; Ru 1.27 2.41 -8.24; Ru -2.79 0.07 -8.25; Ru -1.43 2.41 -8.26; Si 1.64 2.88 8.09; Si -3.32 2.27 8.11; O 0.07 -0.61 9.18; O 1.60 1.58 9.08; O 0.30 -3.18 8.87; Ru 3.97 -2.27 -8.26; O -6.90 2.37 6.07; Ru -4.14 2.41 -8.25; Si 5.22 -0.39 8.18; Ru 5.33 0.07 -8.26; Ru -5.49 0.07 -8.26; O -3.67 1.10 9.22; O 1.36 4.16 9.02; O 3.40 -3.36 8.92; O 4.65 0.76 9.20; Ru 1.28 -0.72 -10.39; Ru -1.42 -0.72 -10.39; Ru -0.07 1.63 -10.38; Ru -0.07 -3.06 -10.39; Ru 2.64 1.63 -10.40; Ru 6.68 -2.27 -8.26; Ru -2.77 1.64 -10.38; O 5.50 -1.61 9.25; Ru -1.05 -0.77 10.87; Ru 0.33 1.60 10.86; Ru -6.84 2.42 -8.26; Ru 1.54 -0.75 10.87; Ru 2.62 -3.05 -10.39; Ru 3.97 -0.71 -10.41; Ru -2.77 -3.05 -10.39; Ru 1.29 3.97 -10.39; Ru -1.43 3.97 -10.38; Ru -4.13 -0.71 -10.39; Ru 2.91 1.59 10.78; Ru 0.30 -3.13 10.85; Ru -2.47 1.53 10.93; Ru -3.75 -0.76 10.84; Ru -2.46 -3.13 10.90; Ru -1.07 3.96 10.91; Ru 3.03 -3.13 10.85; Ru 1.63 3.96 10.92; Ru 4.36 -0.79 10.87; Ru -5.48 1.63 -10.39; Ru -5.06 1.58 10.87; Ru -0.08 0.06 -12.51; Ru -2.76 0.06 -12.49; Ru 1.30 -2.28 -12.54; Ru 1.30 2.39 -12.52; Ru -1.41 -2.29 -12.54; Ru -1.40 2.39 -12.52; Ru 2.64 0.07 -12.55; Ru 3.98 -2.29 -12.51; Ru -4.12 2.42 -12.50; Ru 5.34 0.07 -12.53; Ru -5.46 0.05 -12.54; Ru 6.70 -2.29 -12.49; Ru -6.81 2.40 -12.51"}, "notes_on_the_results": {"doubts": ["A form at the interface that relaxed about 0.2 eV lower isn't counted, since in it the host slid or rebuilt.", "A form that counts at the interface moves three or more of the host's atoms by over 0.6 Å in this narrow cell, so its energy may depend on the coverage. "]}, "run_times": ["relaxations with the learned potential PET-MAD, which propose the guest's sites, 3 runs (96 to 159 atoms): 144 to 1,011 s each on 16 vCPUs (AMD EPYC, AMD EPYC 9755, Intel Xeon).", "r²SCAN relaxation, 4 runs (96 to 159 atoms): 108 to 647 s each on 8 vCPUs (AMD EPYC, Intel Xeon).", "r²SCAN single point, with a search for lower electronic states, in the DFT code, 2 runs (96 atoms): 428 to 2,690 s each on 16 vCPUs (AMD EPYC, Intel Xeon).", "PBEsol stresses of the perfect crystal, for its lattice, in the DFT code (2 atoms): 13 s on 16 vCPUs (AMD EPYC).", "PBEsol single point, with a search for lower electronic states, in the DFT code, 2 runs (96 atoms): 361 to 465 s each on 8 vCPUs (AMD EPYC).", "RPBE stresses of the perfect crystal, for its lattice, in the DFT code (2 atoms): 13 s on 16 vCPUs (AMD EPYC).", "RPBE single point, with a search for lower electronic states, in the DFT code, 2 runs (96 atoms): 391 to 1,431 s each on 8 vCPUs (AMD EPYC, Intel Xeon).", "r²SCAN relaxation, 13 runs (158 to 160 atoms): 301 to 1,037 s each on 16 vCPUs (AMD EPYC, AMD EPYC 9755, Intel Xeon, Intel Xeon 6975P-C).", "r²SCAN relaxation, 11 runs (159 to 160 atoms): 15 to 30 s each on one H100.", "r²SCAN single point, with a search for lower electronic states, in the DFT code, 2 runs (159 atoms): 54 to 86 s each on one H200.", "r²SCAN single point, with a search for lower electronic states, in the DFT code, 9 runs (159 to 160 atoms): 54 to 97 s each on one H100.", "PBEsol single point, with a search for lower electronic states, in the DFT code, 3 runs (159 to 160 atoms): 24 to 40 s each on one H100.", "PBEsol single point, with a search for lower electronic states, in the DFT code, 2 runs (159 atoms): 25 to 33 s each on one H200.", "RPBE single point, with a search for lower electronic states, in the DFT code, 4 runs (159 to 160 atoms): 26 to 51 s each on one H100.", "r²SCAN relaxation (159 atoms): 20 s on one H200.", "RPBE single point, with a search for lower electronic states, in the DFT code (159 atoms): 42 s on one H200."]}